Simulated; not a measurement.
{"formula": "PdPb2", "space_group": "I4/mcm", "property": "sound speeds, the Debye temperature, and rough estimates of the thermal conductivity", "method": {"name": "Christoffel's equation for sound, starting from the crystal as relaxed in RPBE", "program": "dft", "run_in": "RPBE", "by_quantity": ["Debye temperature, longitudinal speed of sound, transverse speed of sound: RPBE, from the elastic constants"], "in_general": "The elastic constants, from strained cells in the ground state's own method, give the speeds and the Debye temperature. Cahill's model gives the conductivity of a glass, and Slack's formula a rough one for the crystal, with no scattering calculated and the anharmonicity guessed from Poisson's ratio. In our test on 51 measured crystals, with r²SCAN's elastic constants, Slack's was typically off by a factor of 2.6, either way. The ground state's own program gives the stresses. Our own scripts fit the elastic constants to them, and apply the published formulas."}, "values": {"longitudinal_sound_speed_of_a_polycrystal_in_km/s": 2.58, "shear_sound_speed_of_a_polycrystal_in_km/s": 1.11, "Debye_mean_of_the_sound_speeds_in_km/s": 1.25, "highest_sound_speed_in_any_direction_in_km/s": 2.75, "lowest_sound_speed_in_any_direction_in_km/s": 0.89, "acoustic_impedance_of_a_polycrystal_in_MRayl": 29.4, "Debye_temperature_from_the_elastic_constants_in_K": 126, "least_lattice_thermal_conductivity_at_300_K_by_Cahill's_model_in_W/(m_K)": 0.3, "lattice_thermal_conductivity_at_300_K_by_Slack's_formula_in_W/(m_K)": null}, "structure": {"cell": {"a": 7.096, "c": 6.023}, "sites": [["Pd", "4a", 0, 0, 0.25], ["Pb", "8h", 0.1632, 0.6632, 0]], "relaxed_in": "RPBE", "starting_structure": "a measured one from the Crystallography Open Database"}, "notes_on_the_results": {"notes": ["Sound, from the elastic constants by the DFT code's RPBE: in a polycrystal 2.58 km/s lengthwise and 1.11 in shear, from a bulk modulus of 56.9 GPa, a shear modulus of 14.2 GPa and a density of 11.41 g/cm³. Its acoustic impedance is 29.4 MRayl.", "The three waves' speeds in km/s are 2.75, 1.22 and 0.89 along a; 2.66, 0.89 and 0.89 along c. Over all directions they range from 0.89 to 2.75.", "Debye temperature: 126 K, from a mean speed of 1.25 km/s, which is over the single crystal's directions and weights the slowest waves most.", "Cahill's model gives 0.30 W/(m K) at 300 K for the conductivity that its lattice would have as a glass, which is roughly the least that it could have.", "In RPBE it is a metal, whose electrons carry and scatter heat, so Slack's estimate is left out."]}, "run_times": {"this_calculation": ["RPBE relaxation in a fixed cell for the elastic constants, 4 runs (6 atoms, 12×12×12 k-mesh): from 15 s (3 steps) to 27 s (4 steps) on 16 vCPUs (AMD EPYC), summing to 86 s."]}}